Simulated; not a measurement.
{"material": "amorphous SiO₂/largely crystalline HfO₂ with an oxide layer of 75% Ge and 25% Zr", "family": "dipole layers between amorphous silica and largely crystalline hafnia", "design": {"dopant": "Zr", "codopant": "Ge", "share": 75}, "added_cations_1e14_per_cm2": {"Ge": 5.44, "Zr": 1.81}, "method": "Learned potentials made this structure. NEP89 quenched the two films, and PET-MAD relaxed them, and then, with every mass set to 25 u, melted the middle of the stack at 5000 K, held it at 3200 K for 4.5 ps, cooled it to 1400 K in 9 ps and then to 100 K, and relaxed it. r²SCAN at 500 eV (PAW, Γ point, dipole correction) then relaxed it for up to 12 steps, towards 0.12 eV/Å. Atoms tagged 0 stayed where the potentials put them, and those tagged 2 moved as one body. The undoped stacks' and crystalline oxides' values were calculated beforehand in the DFT code, with the same PAW files. A threshold shift is the vacuum step of a blank, which is the same stack with a layer of HfO₂, less this stack's.", "check_against_measurements": "This method missed its check: for six elements, differences between mean shifts were 0.32 V off, where 0.25 was allowed and predicting no change gives 0.44. That supports a large change's direction, and not its size. The other quantities are unchecked. No measured shift was compared for Ge. No measured shift was compared for Zr.", "limits": "There is no silicon channel, gate metal or fixed charge, and the layer was put at the interface by hand. The potentials have no explicit long-range electrostatics. PET-MAD's energies favour large dipoles more than r²SCAN's do, so it probably exaggerates differences between layers. The slab's free faces can set its gap. The melt's height is fixed by an assumed volume for each oxide, which the added thickness mostly repeats.", "note": "This is one small glass. Its step scatters from glass to glass by 0.6 to 1.2 V, depending on the layer, so only the mean of many is a prediction. A state's shares are as the DFT code divides it among the atoms, and another division would give other shares.", "zero_of_the_shifts": "The blank only adds HfO₂ to HfO₂, which should shift nothing, yet its vacuum step lies 0.26 ± 0.05 V from that of the stack with no layer, for an unknown cause. So the zero of these shifts is unsure by about that much, and those from the blank were mostly more negative than the measured ones. This layer's mean shift is negative from the blank and positive from the stack with no layer, so the calculation doesn't show which way it moves a threshold.", "threshold_shift_of_all_cells_V": {"mean": -0.076, "standard_error": 0.07, "cells": 124, "mean_from_the_stack_with_no_layer": 0.179}, "r2SCAN": {"vacuum_step_hafnia_less_silica_eV": -2.491, "slab_gap_eV": 3.573, "highest_filled_state_shares": {"Si": 0.0, "O": 0.94, "Hf": 0.06, "Zr": 0.0, "Ge": 0.0}, "lowest_empty_state_shares": {"Si": 0.0, "O": 0.51, "Hf": 0.26, "Zr": 0.01, "Ge": 0.22}, "threshold_shift_V": 0.797, "largest_force_left_eV_per_angstrom": 0.117, "dopants": {"Ge": {"effective_coordination_number": 4.38, "oxygen_bond_angstrom": 1.804, "share_of_its_oxygens_on_Si": 0.33, "share_of_its_oxygens_on_Hf": 0.62}, "Zr": {"effective_coordination_number": 4.77, "oxygen_bond_angstrom": 2.051, "share_of_its_oxygens_on_Si": 0.55, "share_of_its_oxygens_on_Hf": 0.64}}, "Si_O_Si_bridges": 41, "oxygens_on_one_Si": 14, "O_O_bonds": 0}, "structure_from_the_learned_potentials": {"cell_angstrom": [10.5, 10.5, 29.0], "elements": "Si O O O O O Si O O O O O Si Si O Si O O O Si O O O Si O Si Si Si O O Si Si O Si Si Si O O O Si Si O Si O O Si O O O O O Si O Si O O O O Si O Si O Si O O O O O O O O O O O O O O O Hf Hf O O O O O Hf Hf Hf Hf O O O O O O O Hf O Hf Hf O Hf O Hf Hf O O O O O Hf O O O O O O Hf O O O Hf O O Hf Hf O Hf O O Hf O Hf Hf O Hf O O O O O O Hf Hf Zr Zr O O Ge O O O O O O O O Ge Ge O O Ge Ge O Ge O O O", "tags": "110111110011111110000100100001110110001000001000001010101010001011100111111222121221212111212211212222212221112112122112121111122212212211122211111111111111111111111111", "positions_angstrom": [[0.52, 2.154, 11.498], [2.693, 0.093, 14.276], [5.498, 1.942, 7.698], [5.502, 7.912, 11.854], [9.822, 2.049, 12.592], [3.393, 7.542, 10.241], [2.387, 6.686, 9.332], [8.367, 9.958, 13.116], [8.62, 5.064, 6.598], [3.021, 6.167, 7.904], [6.438, 10.246, 11.379], [8.43, 3.603, 10.944], [6.562, 8.709, 10.872], [8.434, 2.91, 12.441], [2.86, 2.865, 14.132], [0.88, 5.207, 11.4], [7.207, 5.801, 11.563], [2.45, 4.68, 5.695], [6.457, 4.384, 7.927], [3.416, 8.642, 6.159], [3.221, 0.674, 7.338], [8.257, 5.74, 9.141], [1.993, 8.897, 6.955], [6.089, 3.212, 6.875], [1.292, 6.012, 12.758], [8.752, 9.887, 7.22], [2.376, 6.126, 6.389], [6.188, 8.374, 7.71], [5.011, 3.895, 5.872], [3.72, 1.622, 9.795], [4.242, 3.227, 13.299], [6.987, 0.288, 12.809], [9.232, 0.253, 5.92], [8.405, 5.226, 10.664], [2.699, 1.522, 15.042], [0.744, 7.982, 7.481], [3.233, 3.182, 7.69], [9.786, 8.64, 7.392], [1.072, 7.593, 9.008], [7.53, 5.58, 7.714], [8.826, 3.444, 6.499], [0.48, 1.343, 7.538], [0.002, 1.269, 5.978], [3.533, 9.895, 5.128], [1.903, 5.425, 10.183], [3.462, 3.5, 6.091], [7.404, 2.807, 6.028], [4.726, 8.61, 7.092], [8.807, 0.345, 8.539], [3.287, 2.171, 5.184], [0.143, 8.799, 12.076], [3.953, 1.818, 8.239], [8.073, 4.056, 13.515], [2.821, 0.724, 5.731], [4.546, 4.614, 12.552], [9.991, 2.781, 5.571], [4.033, 1.521, 16.002], [9.069, 2.975, 8.041], [9.023, 8.654, 12.428], [6.768, 6.92, 7.292], [9.789, 1.638, 8.598], [0.836, 6.633, 6.551], [3.391, 1.089, 11.294], [7.237, 9.408, 7.046], [8.108, 8.282, 11.14], [10.42, 1.818, 10.044], [1.042, 3.656, 11.673], [3.229, 7.18, 5.478], [1.272, 0.677, 5.217], [9.896, 5.734, 11.072], [7.242, 1.843, 12.57], [6.175, 8.553, 9.319], [1.055, 8.075, 14.82], [3.715, 5.465, 20.083], [8.805, 1.906, 20.222], [10.042, 5.406, 23.822], [1.985, 5.412, 23.862], [7.553, 3.664, 22.054], [0.486, 7.981, 16.914], [0.837, 0.156, 23.442], [9.648, 9.429, 17.48], [10.079, 3.656, 21.865], [1.986, 8.905, 23.862], [9.246, 7.419, 13.511], [4.786, 5.418, 23.803], [10.118, 0.351, 19.663], [3.417, 8.911, 22.327], [10.344, 3.583, 19.74], [5.073, 3.337, 16.503], [3.77, 9.07, 20.276], [4.788, 1.917, 23.805], [1.251, 8.211, 18.934], [10.079, 7.158, 21.866], [4.828, 7.163, 21.845], [0.767, 1.919, 20.178], [6.236, 1.92, 19.785], [8.67, 5.414, 22.35], [6.267, 8.401, 19.762], [8.669, 1.914, 22.349], [0.837, 7.158, 23.444], [7.555, 7.166, 22.054], [6.078, 0.166, 23.437], [4.787, 8.915, 23.801], [2.936, 9.319, 18.477], [0.838, 3.657, 23.444], [2.299, 0.158, 22.044], [4.827, 3.661, 21.849], [6.177, 5.49, 20.014], [7.042, 6.565, 17.781], [4.39, 5.3, 16.566], [6.079, 3.665, 23.436], [6.554, 1.687, 16.676], [3.739, 3.42, 18.078], [7.227, 5.416, 23.866], [3.769, 1.88, 20.301], [2.301, 3.661, 22.047], [10.042, 8.914, 23.821], [7.991, 8.562, 18.27], [1.55, 0.369, 18.461], [1.989, 1.907, 23.861], [6.046, 0.082, 14.11], [6.079, 7.165, 23.434], [6.339, 3.816, 18.104], [3.716, 10.033, 11.318], [2.596, 5.174, 18.21], [5.46, 7.033, 16.415], [9.774, 1.591, 17.936], [3.418, 1.91, 22.33], [7.23, 1.917, 23.872], [7.551, 0.167, 22.055], [4.866, 3.42, 19.792], [7.227, 8.917, 23.867], [3.417, 5.413, 22.329], [5.559, 10.438, 19.864], [2.298, 7.161, 22.042], [8.669, 8.916, 22.348], [9.196, 8.856, 20.145], [7.475, 0.006, 18.826], [8.844, 5.531, 20.201], [4.826, 0.164, 21.848], [10.047, 1.908, 23.818], [10.077, 0.154, 21.862], [10.406, 6.999, 19.846], [7.684, 2.059, 18.351], [5.623, 10.456, 16.017], [6.41, 5.181, 13.269], [1.171, 3.516, 18.039], [2.211, 9.097, 16.587], [5.07, 6.978, 19.903], [4.65, 10.347, 18.078], [4.398, 8.612, 15.493], [6.295, 6.403, 14.79], [4.339, 1.953, 12.288], [5.406, 3.401, 14.484], [8.724, 3.921, 18.379], [2.883, 8.082, 13.17], [6.682, 8.858, 16.698], [1.021, 1.825, 17.576], [0.535, 7.488, 13.231], [1.334, 1.671, 15.89], [4.164, 7.332, 18.326], [7.538, 5.218, 18.836], [2.756, 8.91, 14.811], [1.826, 1.239, 11.698], [3.813, 8.366, 11.711], [9.501, 7.003, 18.073], [1.532, 6.264, 17.022], [1.036, 5.324, 19.73]]}, "structure_after_r2SCAN": {"cell_angstrom": [10.5, 10.5, 29.0], "elements": "Si O O O O O Si O O O O O Si Si O Si O O O Si O O O Si O Si Si Si O O Si Si O Si Si Si O O O Si Si O Si O O Si O O O O O Si O Si O O O O Si O Si O Si O O O O O O O O O O O O O O O Hf Hf O O O O O Hf Hf Hf Hf O O O O O O O Hf O Hf Hf O Hf O Hf Hf O O O O O Hf O O O O O O Hf O O O Hf O O Hf Hf O Hf O O Hf O Hf Hf O Hf O O O O O O Hf Hf Zr Zr O O Ge O O O O O O O O Ge Ge O O Ge Ge O Ge O O O", "tags": "110111110011111110000100100001110110001000001000001010101010001011100111111222121221212111212211212222212221112112122112121111122212212211122211111111111111111111111111", "positions_angstrom": [[0.576, 2.102, 11.485], [2.816, 0.026, 14.23], [5.498, 1.942, 7.698], [5.561, 7.862, 11.838], [9.876, 2.03, 12.575], [3.425, 7.45, 10.243], [2.38, 6.66, 9.32], [8.476, 9.919, 13.058], [8.62, 5.064, 6.598], [3.021, 6.167, 7.904], [6.506, 10.191, 11.368], [8.43, 3.542, 10.905], [6.62, 8.657, 10.858], [8.479, 2.865, 12.406], [2.922, 2.806, 14.12], [0.918, 5.135, 11.382], [7.232, 5.751, 11.527], [2.45, 4.68, 5.695], [6.457, 4.384, 7.927], [3.416, 8.642, 6.159], [3.221, 0.674, 7.338], [8.29, 5.718, 9.128], [1.993, 8.897, 6.955], [6.089, 3.212, 6.875], [1.352, 5.948, 12.73], [8.752, 9.887, 7.22], [2.376, 6.126, 6.389], [6.188, 8.374, 7.71], [5.011, 3.895, 5.872], [3.73, 1.619, 9.796], [4.292, 3.152, 13.264], [7.082, 0.228, 12.782], [9.232, 0.253, 5.92], [8.432, 5.166, 10.633], [2.786, 1.446, 15.006], [0.744, 7.982, 7.481], [3.233, 3.182, 7.69], [9.786, 8.64, 7.392], [1.085, 7.596, 9.012], [7.53, 5.58, 7.714], [8.826, 3.444, 6.499], [0.48, 1.343, 7.538], [0.002, 1.269, 5.978], [3.533, 9.895, 5.128], [1.879, 5.38, 10.129], [3.462, 3.5, 6.091], [7.404, 2.807, 6.028], [4.726, 8.61, 7.092], [8.807, 0.345, 8.539], [3.287, 2.171, 5.184], [0.22, 8.724, 12.009], [3.953, 1.818, 8.239], [8.112, 4.015, 13.473], [2.821, 0.724, 5.731], [4.574, 4.539, 12.514], [9.991, 2.781, 5.571], [4.106, 1.46, 15.98], [9.069, 2.975, 8.041], [9.103, 8.595, 12.376], [6.768, 6.92, 7.292], [9.789, 1.638, 8.598], [0.836, 6.633, 6.551], [3.423, 1.024, 11.27], [7.237, 9.408, 7.046], [8.165, 8.22, 11.107], [10.45, 1.801, 10.037], [1.138, 3.59, 11.665], [3.229, 7.18, 5.478], [1.272, 0.677, 5.217], [9.918, 5.635, 11.096], [7.3, 1.788, 12.55], [6.186, 8.528, 9.32], [1.136, 8.034, 14.759], [3.826, 5.388, 20.031], [8.919, 1.846, 20.171], [10.167, 5.351, 23.77], [2.11, 5.357, 23.809], [7.678, 3.608, 22.001], [0.582, 7.901, 16.841], [0.962, 0.101, 23.39], [9.722, 9.334, 17.348], [10.204, 3.6, 21.813], [2.111, 8.85, 23.809], [9.325, 7.373, 13.473], [4.911, 5.363, 23.751], [10.234, 0.296, 19.633], [3.542, 8.855, 22.275], [10.459, 3.526, 19.688], [5.165, 3.272, 16.46], [3.876, 9.031, 20.229], [4.913, 1.862, 23.753], [1.358, 8.15, 18.878], [10.204, 7.102, 21.813], [4.952, 7.107, 21.793], [0.877, 1.867, 20.134], [6.354, 1.859, 19.723], [8.795, 5.358, 22.297], [6.374, 8.339, 19.722], [8.794, 1.858, 22.297], [0.962, 7.103, 23.392], [7.68, 7.11, 22.002], [6.202, 0.111, 23.385], [4.911, 8.86, 23.749], [3.042, 9.242, 18.428], [0.963, 3.602, 23.392], [2.424, 0.103, 21.991], [4.951, 3.606, 21.796], [6.292, 5.435, 19.965], [7.16, 6.5, 17.723], [4.491, 5.237, 16.544], [6.204, 3.609, 23.384], [6.628, 1.621, 16.634], [3.84, 3.345, 18.031], [7.351, 5.36, 23.814], [3.888, 1.817, 20.247], [2.426, 3.606, 21.994], [10.167, 8.859, 23.769], [8.1, 8.503, 18.192], [1.62, 0.282, 18.423], [2.113, 1.852, 23.809], [6.157, 0.005, 14.092], [6.204, 7.11, 23.382], [6.452, 3.76, 18.048], [3.771, 9.971, 11.231], [2.705, 5.107, 18.155], [5.561, 6.968, 16.363], [9.868, 1.5, 17.882], [3.543, 1.855, 22.277], [7.354, 1.862, 23.819], [7.676, 0.112, 22.003], [4.973, 3.352, 19.737], [7.351, 8.862, 23.815], [3.542, 5.358, 22.277], [5.67, 10.383, 19.807], [2.423, 7.105, 21.99], [8.794, 8.861, 22.296], [9.317, 8.803, 20.087], [7.588, -0.062, 18.772], [8.946, 5.486, 20.149], [4.95, 0.108, 21.796], [10.171, 1.852, 23.766], [10.202, 0.099, 21.81], [10.519, 6.946, 19.787], [7.796, 1.992, 18.284], [5.704, 10.389, 15.987], [6.439, 5.123, 13.214], [1.268, 3.435, 17.98], [2.315, 9.029, 16.539], [5.197, 6.916, 19.853], [4.751, 10.286, 18.033], [4.49, 8.529, 15.445], [6.393, 6.332, 14.754], [4.381, 1.856, 12.287], [5.466, 3.327, 14.439], [8.832, 3.849, 18.346], [2.968, 8.03, 13.133], [6.755, 8.794, 16.661], [1.106, 1.742, 17.525], [0.612, 7.436, 13.178], [1.411, 1.561, 15.844], [4.269, 7.267, 18.293], [7.647, 5.153, 18.78], [2.849, 8.842, 14.764], [1.859, 1.154, 11.692], [3.875, 8.314, 11.665], [9.622, 6.934, 18.023], [1.652, 6.198, 16.97], [1.145, 5.268, 19.671]]}, "run_times": ["melt and quench of 2 cells with the learned potential PET-MAD, 64 runs (168 atoms): 2,061 to 5,232 s each on 4 vCPUs (AMD EPYC, Intel Xeon).", "r²SCAN relaxation, 128 runs (168 atoms): 105 to 713 s each on 16 vCPUs (AMD EPYC, Intel Xeon).", "HSE06 single point, 3 runs (168 atoms): 410 to 518 s each on 16 vCPUs (AMD EPYC)."]}